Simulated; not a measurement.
{"formula": "SrInF5", "space_group": "C2/c", "property": "electronic permittivity and Born charges", "method": {"name": "HSE06 perturbation theory, with the ions held, on the structure from r²SCAN", "program": "dft", "known_error": "In our tests of HSE06 on 19 crystals without moments, the electronic permittivity was typically 2% from the measured one, and at worst 35% too low."}, "notes": ["The indices and the reflectance, at normal incidence, hold well below the gap and above the vibrations, and the polarisability is by Clausius and Mossotti's relation. A single permittivity is a mean over directions, and the single index and the reflectance follow from the mean electronic permittivity. The principal indices are listed lowest first, and the birefringence is their spread.", "Tensors have x along a and y in the plane of a and b, and a Born tensor is that of the atom at its site's listed position, with a row for each direction of the field. An element's sites are numbered in the structure's order.", "The structure's stability wasn't tested in HSE06.", "The remaining notes are on the crystal's structure and ground state.", "The gap of a halide in r²SCAN is typically 25 to 35% too narrow, by our tests."], "values": {"electronic_permittivity": 1.96, "refractive_index": 1.4, "principal_refractive_indices": [1.397, 1.402, 1.406], "birefringence": 0.009, "reflectance_below_the_gap": 0.028, "electronic_polarisability_Å3_per_formula_unit": 7.24, "electronic_permittivity_tensor": [[1.97, 0, 0.01], [0, 1.97, 0], [0.01, 0, 1.96]], "born_charges_e": [{"site": "Sr", "mean": 2.45, "tensor": [[2.53, 0, 0.05], [0, 2.39, 0], [0.06, 0, 2.42]]}, {"site": "In", "mean": 3.12, "tensor": [[3.07, -0.14, -0.03], [-0.09, 3.15, 0.12], [-0.03, 0.2, 3.13]]}, {"site": "F1", "mean": -1.15, "tensor": [[-0.85, 0, 0.44], [0, -1.0, 0], [0.44, 0, -1.59]]}, {"site": "F2", "mean": -1.12, "tensor": [[-0.77, -0.08, 0.18], [-0.06, -1.53, 0.11], [0.18, 0.14, -1.06]]}, {"site": "F3", "mean": -1.08, "tensor": [[-1.6, -0.08, -0.41], [-0.06, -0.74, -0.01], [-0.41, -0.02, -0.92]]}]}, "structure": {"cell": {"a": 9.679, "b": 6.948, "c": 8.185, "beta": 115.09}, "sites": [["Sr", "4e", 0, 0.4575, 0.25], ["In", "4a", 0, 0, 0], ["F", "4e", 0, 0.0839, 0.25], ["F", "8f", 0.0089, 0.2977, 0.9716], ["F", "8f", 0.2307, 0.0175, 0.6183]], "relaxed_in": "r²SCAN", "starting_structure": "a calculated one from the Alexandria database"}, "ground_state": {"method": "r²SCAN", "program": "dft", "energy_above_hull_meV_per_atom": 47, "magnetic_order": "none"}, "run_times": {"this_property": ["HSE06 single point (14 atoms, 12 k-points): 8 s on 16 vCPUs (AMD EPYC).", "HSE06 DFPT permittivity and Born charges with their ground state (14 atoms, 12 k-points, further k-points of its own for the field's response): 41 s on 16 vCPUs (AMD EPYC).", "Together these used 13 vCPU-minutes."]}}